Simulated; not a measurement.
{"formula": "Rb2NaMoF6", "space_group": "Fm-3m", "property": "electronic permittivity and Born charges", "method": {"name": "HSE06 perturbation theory, with the ions held, on the structure from r²SCAN+U (U = 2.7 eV on Mo), in its magnetic order", "program": "dft", "known_error": "In our tests of HSE06 on 15 magnetic insulators, beside four in which it gave no value or didn't finish, the electronic permittivity was typically 6% from the measured one, and no crystal's mean error was much over 10%, except in two compounds of Eu, whose values were 20 and 51% too high, but no tested crystal had a moment on a 4d or 5d metal."}, "notes": ["The indices and the reflectance, at normal incidence, hold well below the gap and above the vibrations, and the polarisability is by Clausius and Mossotti's relation.", "Tensors have x along a and y in the plane of a and b, and a Born tensor is that of the atom at its site's listed position, with a row for each direction of the field.", "The structure's stability wasn't tested in HSE06.", "The remaining notes are on the crystal's structure and ground state.", "The gap in r²SCAN+U may be too narrow, but a U on Mo or W can also open a gap in a crystal that is really a metal.", "r²SCAN+U can choose the wrong magnetic order, or give one to a crystal that really has none."], "caution": "The crystal's structure or ground state is in some doubt; see the notes after the results.", "structure": {"cell": {"a": 8.618}, "sites": [["Rb", "8c", 0.25, 0.25, 0.25], ["Na", "4a", 0, 0, 0], ["Mo", "4b", 0.5, 0.5, 0.5], ["F", "24e", 0.2607, 0, 0]], "relaxed_in": "r²SCAN+U (U = 2.7 eV on Mo)", "starting_structure": "a measured one from the Crystallography Open Database"}, "values": {"electronic_permittivity": 2.15, "refractive_index": 1.47, "principal_refractive_indices": [1.468, 1.468, 1.468], "birefringence": 0.0, "reflectance_below_the_gap": 0.036, "electronic_polarisability_Å3_per_formula_unit": 10.6, "electronic_permittivity_tensor": [[2.15, 0, 0], [0, 2.15, 0], [0, 0, 2.15]], "born_charges_e": [{"site": "Rb", "mean": 1.24}, {"site": "Na", "mean": 1.21}, {"site": "Mo", "mean": 2.9}, {"site": "F", "mean": -1.1, "tensor": [[-1.68, 0, 0], [0, -0.81, 0], [0, 0, -0.81]]}]}, "ground_state": {"method": "r²SCAN+U", "program": "dft", "energy_above_hull_meV_per_atom": 0, "magnetic_order": "ferromagnetic", "kind_of_order_is_decided_in_this_method": false}, "notes_on_the_results": {"notes": ["The remaining notes are on the crystal's structure and ground state.", "The magnetic order is undecided, since the lowest states are too close to rank with confidence.", "The gap depends on the order: in r²SCAN+U and on the same k-points, another state, with opposed spins and no net moment, has a gap that is 0.12 eV wider."]}, "run_times": {"this_property": ["HSE06 single point (10 atoms, 16 k-points, spin-polarised): 11 s on 16 vCPUs (AMD EPYC).", "HSE06 DFPT permittivity and Born charges with their ground state (10 atoms, 16 k-points, further k-points of its own for the field's response, spin-polarised): 70 s on 16 vCPUs (AMD EPYC).", "Together these used 22 vCPU-minutes."]}}